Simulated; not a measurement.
{"formula": "InSn(BF4)F2", "space_group": "C2", "property": "electric field gradients and quadrupole couplings", "method": {"name": "r²SCAN+rVV10", "program": "dft", "known_error": "In our tests on 74 crystals, 83 quadrupole couplings of various elements lay typically 10% from the measured ones, and within 25% four times in five, though small ones can be far off."}, "notes": ["The gradients are for atoms at rest. Vzz is the tensor's principal value of largest size. A coupling is the size of eQVzz/h, for the isotope's tabulated quadrupole moment Q (Stone, IAEA, INDC(NDS)-0833, 2021). A site's number counts its element's sites in the structure's order.", "Spin–orbit coupling is left out, which can move the gradients at and beside In and Sn. In our tests it moved some heavy elements' by next to nothing, and Bi's in Bi₂Se₃ by over half.", "The remaining notes are on the crystal's structure and ground state.", "The gap of a halide in r²SCAN+rVV10 is typically 25 to 35% too narrow, by our tests."], "caution": "Some of these results are doubtful; see the notes after them.", "structure": {"cell": {"a": 6.733, "b": 13.036, "c": 5.359, "beta": 132.34}, "sites": [["In", "2a", 0, 0, 0], ["Sn", "2b", 0, 0.7475, 0.5], ["B", "2b", 0, 0.2587, 0.5], ["F", "4c", -0.0763, 0.3192, 0.2341], ["F", "4c", 0.2184, 0.6313, 0.8378], ["F", "4c", 0.2159, 0.195, 0.6059]], "relaxed_in": "r²SCAN+rVV10", "starting_structure": "a calculated one from the Alexandria database"}, "values": {"sites": {"In": {"Vzz_1e21_V_per_m2": 13.9, "asymmetry": 0.99, "isotope": "115In", "quadrupole_coupling_size_MHz": 260, "highest_NQR_line_MHz": 39.7}, "Sn": {"Vzz_1e21_V_per_m2": -29.7, "asymmetry": 0.6}, "B": {"Vzz_1e21_V_per_m2": -0.3, "asymmetry": 0.75, "isotope": "11B", "quadrupole_coupling_size_MHz": 0.298, "highest_NQR_line_MHz": 0.162}, "F1": {"Vzz_1e21_V_per_m2": 14.2, "asymmetry": 0.08}, "F2": {"Vzz_1e21_V_per_m2": 10.5, "asymmetry": 0.15}, "F3": {"Vzz_1e21_V_per_m2": 14.0, "asymmetry": 0.28}}}, "ground_state": {"method": "r²SCAN+rVV10", "program": "dft", "energy_above_hull_meV_per_atom": 79, "magnetic_order": "none"}, "notes_on_the_results": {"notes": ["By Löwdin's projections, In's p orbital along the axis of Vzz holds 0.09 electrons, and the two across it 0.24 each on average. These counts move charge from anions to cations, so they compare only between sites with like neighbours, and to about 0.03 electron. In our tests an imbalance of under 0.2 electron followed the gradient poorly.", "Where the asymmetry is near 1, Vzz's sign and axis say little.", "The remaining notes are on the crystal's structure and ground state.", "The crystal's relaxation moved far from the starting structure."]}, "run_times": {"this_property": ["r²SCAN+rVV10 single point with electric field gradients (9 atoms, 216 k-points): 27 s on 4 vCPUs (AMD EPYC).", "r²SCAN+rVV10 single point (9 atoms, 216 k-points): 31 s on 4 vCPUs (AMD EPYC).", "Together these used 3.9 vCPU-minutes."]}}